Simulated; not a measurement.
{"formula": "GaPO4", "space_group": "R-3", "property": "lattice thermal conductivity", "of": {"temperature_K": 300}, "method": {"name": "harmonic phonons by finite displacements in r²SCAN", "program": "Our DFT code for the forces and phonopy 4.13 for the interpolation, with our own scripts for the force constants and sums", "known_error": "In our tests of r²SCAN, 11 of 136 crystals with a measured structure had an imaginary mode, and in 7 crystals whose lowest mode was at 20i to 73i cm⁻¹, VASP's lay within 9 cm⁻¹ of it."}, "notes": ["Wavevectors q are in the reciprocal axes of the conventional cell.", "The remaining notes are on the crystal's structure and ground state.", "The gap in r²SCAN is typically 20 to 30% too narrow, by our tests."], "caution": "Some of these results are doubtful; see the notes after them.", "values": {"conductivity_W_per_m_K": null}, "structure": {"cell": {"a": 13.738, "c": 15.501}, "sites": [["Ga", "18f", 0.0057, 0.2286, 0.405], ["P", "18f", 0.0044, 0.2286, 0.6032], ["O", "18f", 0.0049, 0.2779, 0.514], ["O", "18f", 0.0156, 0.6307, 0.9975], ["O", "18f", 0.0713, 0.9001, 0.3987], ["O", "18f", 0.0768, 0.5331, 0.296]], "relaxed_in": "r²SCAN", "starting_structure": "a calculated one from the Materials Cloud three-dimensional crystals database, as copied in the data set Massive Atomic Diversity"}, "ground_state": {"method": "r²SCAN", "program": "our DFT code", "energy_above_hull_meV_per_atom": 41, "magnetic_order": "none"}, "notes_on_the_results": {"notes": ["No conductivity was calculated, since the Boltzmann equation needs every phonon to be real.", "There are imaginary modes at 4 of the 4 wavevectors that were calculated. The lowest calculated mode is 31i cm⁻¹ at q = (0, 1/2, 1). It has 92% of its kinetic energy on O. O moves furthest. So the crystal would distort at 0 K, unless zero-point motion prevents it. Heat can make such a structure stable, which harmonic phonons can't show.", "The remaining notes are on the crystal's structure and ground state.", "The crystal lies 41 meV per atom above another structure of this formula, a measured one (COD 1518035) in space group P3_121."]}, "run_times": {"this_property": ["Our DFT code, r²SCAN single point (36 atoms, 16 k-points): 32 s on 4 vCPUs (AMD EPYC).", "Our DFT code, r²SCAN single point, 162 runs: from 19 s (36 atoms, 16 k-points) to 65 s (72 atoms, 2×2×2 k-mesh) on 16 vCPUs (AMD EPYC), summing to 1.8 h.", "Our DFT code, r²SCAN DFPT permittivity and Born charges with their ground state (36 atoms, 3×3×3 k-mesh, further k-points of its own for the field's response): 29 s on 16 vCPUs (AMD EPYC).", "phonopy, phonon spectrum and thermal properties from given force constants (36 atoms): 7 s on 4 vCPUs (AMD EPYC).", "phonopy, phonon density of states from given force constants (36 atoms): 3 s on 4 vCPUs (AMD EPYC).", "Together these used 29 vCPU-hours."]}}